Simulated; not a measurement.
{"formula": "ErPSe4", "space_group": "P-1", "property": "Bader charges", "method": {"name": "r²SCAN+rVV10, with Bader's analysis of the density", "program": "our DFT code", "known_error": "In our tests on ten compounds of lanthanides with 4f in the core, our DFT code's charge on the lanthanide was 0.03 to 0.08 e higher than VASP's, and no other element's differed by more."}, "notes": ["Sites are numbered by element in the order of the structure's list, and are given only where an element's atoms differ by 0.05 e or more.", "A Bader charge is not an oxidation state: in a salt it's usually smaller, and in an alloy it also counts how the atoms share the space.", "Our own script averages the atoms' charges, and gives any maximum of the density on a bond between two like atoms of a non-metal or metalloid to those atoms.", "The remaining notes are on the crystal's structure and ground state.", "Er is calculated as trivalent, with its 4f electrons held in the core, so their moment and levels are left out. Its PAW file is pslibrary's, regenerated with an added f projector that was set by agreement with VASP.", "The gap in r²SCAN+rVV10 is typically 20 to 30% too narrow, by our tests."], "values": {"mean_charges_e": {"Er": 1.9, "P": 0.51, "Se": -0.6}, "charges_of_unlike_sites_e": {"Se1": -0.64, "Se2": -0.64, "Se3": -0.63, "Se4": -0.49}, "mean_basin_volumes_Å3": {"Er": 15.8, "P": 14.5, "Se": 32.2}}, "structure": {"cell": {"a": 6.627, "b": 6.841, "c": 7.102, "alpha": 85.43, "beta": 87.99, "gamma": 82.76}, "sites": [["Er", "2i", 0.2065, 0.2037, 0.0642], ["P", "2i", 0.3063, 0.7639, 0.7992], ["Se", "2i", 0.0826, 0.0305, 0.7366], ["Se", "2i", 0.112, 0.5276, 0.7633], ["Se", "2i", 0.3903, 0.7716, 0.0995], ["Se", "2i", 0.425, 0.258, 0.3836]], "relaxed_in": "r²SCAN+rVV10", "starting_structure": "a calculated one from the Open Quantum Materials Database"}, "ground_state": {"method": "r²SCAN+rVV10", "program": "our DFT code", "energy_above_hull_meV_per_atom": 0, "magnetic_order_without_4f_moments": "none"}, "run_times": {"this_property": ["Our DFT code, r²SCAN+rVV10 single point with Bader charges (12 atoms, 140 k-points): 11 s on 16 vCPUs (AMD EPYC)."]}}